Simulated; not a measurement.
{"series": "recombinative desorption, as the site changes (reaction: Cl* + H* → HCl(g); crystal: Si; face: (001)-2×1; cover of the other sites: none; a guest atom: with one Sn atom in the nearest like top site that isn't bonded to the site)", "what_changes": "the site", "about": "These values are gathered from the members' own records, and the series may have further members that aren't given here. A pair of members is compared in the methods that have both. The methods disagree on it if two put it in opposite orders, each by more than any stated margin, and it's otherwise too close to tell if one is within that margin. Signs are counted likewise. A percentage is null where the mean size is within the margin. Agreement between methods doesn't show that they're right.", "quantities": [{"quantity": "the largest rise on the whole way from the reactants to the products, any desorption included, in eV", "methods_and_checks": ["Plane-wave PAW DFT on slabs in the DFT code, with no zero-point terms. A learned potential proposed the structures, r²SCAN+rVV10 converged them, and any other method is a single point on those. This sort of step missed our check against measurements. Against 6 measured barriers to the desorption of H₂ from Si, Ge and diamond, and of HCl and HBr from Ge, with zero-point terms added and the lowest of our mechanisms for each, r²SCAN+rVV10 was off by 0.33 eV on average (15% of their mean size), and too high in 4. On the same structures the error was 0.34 eV (15%) in HSE06-D3(BJ), 0.43 eV (19%) in rev-vdW-DF2, 0.49 eV (21%) in RPBE. Of 8 differences over 0.3 eV between those cases, r²SCAN+rVV10 had the right sign in 8, and was off by 0.63 eV (39%) on average. Most of the references rest on desorption peaks with an assumed prefactor, and are uncertain by about 15%. The largest misses, on diamond, are each for one mechanism. RPBE has no dispersion term, so can put a state that dispersion binds, as it does a large adsorbed molecule, far too high. The methods' agreement is therefore also counted without it."], "members": [{"member": "at neighbouring atoms of two dimers in one row (Si–Cl and Si–H)", "note": "Its own record lists a doubt.", "r²SCAN+rVV10": 2.76, "HSE06-D3(BJ)": 2.64, "rev-vdW-DF2": 2.32, "RPBE": 2.02}, {"member": "at the two atoms of one dimer (Si–Cl and Si–H)", "note": "No saddle was found.", "r²SCAN+rVV10": 2.88, "HSE06-D3(BJ)": 2.81, "rev-vdW-DF2": 2.63, "RPBE": 2.27}], "agreement": {"margin": 0.03, "all methods but RPBE": {"on_each_member's_sign": {"agree": 2, "disagree": 0}, "on_each_pair's_order": {"agree": 1, "disagree": 0}}, "all methods": {"on_each_member's_sign": {"agree": 2, "disagree": 0}, "on_each_pair's_order": {"agree": 1, "disagree": 0}}, "HSE06-D3(BJ) against r²SCAN+rVV10": {"on_each_member's_sign": {"agree": 2, "disagree": 0}, "on_each_pair's_order": {"agree": 1, "disagree": 0}, "mean_difference": -0.095, "mean_absolute_difference_as_percent_of_the_mean_size": 3.4, "mean_absolute_difference_in_changes_between_members_as_percent_of_their_mean_size": 41.7}, "rev-vdW-DF2 against r²SCAN+rVV10": {"on_each_member's_sign": {"agree": 2, "disagree": 0}, "on_each_pair's_order": {"agree": 1, "disagree": 0}, "mean_difference": -0.345, "mean_absolute_difference_as_percent_of_the_mean_size": 12.2, "mean_absolute_difference_in_changes_between_members_as_percent_of_their_mean_size": 158.3}, "RPBE against r²SCAN+rVV10": {"on_each_member's_sign": {"agree": 2, "disagree": 0}, "on_each_pair's_order": {"agree": 1, "disagree": 0}, "mean_difference": -0.675, "mean_absolute_difference_as_percent_of_the_mean_size": 23.9, "mean_absolute_difference_in_changes_between_members_as_percent_of_their_mean_size": 108.3}}}, {"quantity": "the reaction energy, in eV", "methods_and_checks": ["Plane-wave PAW DFT on slabs in the DFT code, with no zero-point terms. A learned potential proposed the structures, r²SCAN+rVV10 converged them, and any other method is a single point on those. This sort of step missed our check against measurements. Against 6 measured barriers to the desorption of H₂ from Si, Ge and diamond, and of HCl and HBr from Ge, with zero-point terms added and the lowest of our mechanisms for each, r²SCAN+rVV10 was off by 0.33 eV on average (15% of their mean size), and too high in 4. On the same structures the error was 0.34 eV (15%) in HSE06-D3(BJ), 0.43 eV (19%) in rev-vdW-DF2, 0.49 eV (21%) in RPBE. Of 8 differences over 0.3 eV between those cases, r²SCAN+rVV10 had the right sign in 8, and was off by 0.63 eV (39%) on average. Most of the references rest on desorption peaks with an assumed prefactor, and are uncertain by about 15%. The largest misses, on diamond, are each for one mechanism. RPBE has no dispersion term, so can put a state that dispersion binds, as it does a large adsorbed molecule, far too high. The methods' agreement is therefore also counted without it."], "members": [{"member": "at neighbouring atoms of two dimers in one row (Si–Cl and Si–H)", "note": "Its own record lists a doubt.", "r²SCAN+rVV10": 2.76, "HSE06-D3(BJ)": 2.64, "rev-vdW-DF2": 2.32, "RPBE": 1.98}, {"member": "at the two atoms of one dimer (Si–Cl and Si–H)", "r²SCAN+rVV10": 2.88, "HSE06-D3(BJ)": 2.81, "rev-vdW-DF2": 2.63, "RPBE": 2.27}], "agreement": {"margin": 0.03, "all methods but RPBE": {"on_each_member's_sign": {"agree": 2, "disagree": 0}, "on_each_pair's_order": {"agree": 1, "disagree": 0}}, "all methods": {"on_each_member's_sign": {"agree": 2, "disagree": 0}, "on_each_pair's_order": {"agree": 1, "disagree": 0}}, "HSE06-D3(BJ) against r²SCAN+rVV10": {"on_each_member's_sign": {"agree": 2, "disagree": 0}, "on_each_pair's_order": {"agree": 1, "disagree": 0}, "mean_difference": -0.095, "mean_absolute_difference_as_percent_of_the_mean_size": 3.4, "mean_absolute_difference_in_changes_between_members_as_percent_of_their_mean_size": 41.7}, "rev-vdW-DF2 against r²SCAN+rVV10": {"on_each_member's_sign": {"agree": 2, "disagree": 0}, "on_each_pair's_order": {"agree": 1, "disagree": 0}, "mean_difference": -0.345, "mean_absolute_difference_as_percent_of_the_mean_size": 12.2, "mean_absolute_difference_in_changes_between_members_as_percent_of_their_mean_size": 158.3}, "RPBE against r²SCAN+rVV10": {"on_each_member's_sign": {"agree": 2, "disagree": 0}, "on_each_pair's_order": {"agree": 1, "disagree": 0}, "mean_difference": -0.695, "mean_absolute_difference_as_percent_of_the_mean_size": 24.6, "mean_absolute_difference_in_changes_between_members_as_percent_of_their_mean_size": 141.7}}}]}